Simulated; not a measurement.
{"formula": "Rb4ScU3S8", "space_group": "R-3m", "property": "magnetic ground state among collinear orders", "method": {"name": "r²SCAN+rVV10", "program": "dft", "known_error": "On compounds of Ce, Yb and the actinides in our tests, it told rightly whether a magnet has a net moment or is an antiferromagnet in 29 of 41, and gave moments to 30 of 43 that have no magnetic order. Its competing phases and elements may have used any of our builds. Put on one zero, their energies agreed within 0.13 meV per atom in nine of ten, but about one magnetic run in fifty ended in another state."}, "notes": ["The moments are spins alone, and a site's is that within a sphere whose radius is about 0.4 of its atom's shortest bond.", "A label such as S1 counts that element's sites, in the structure's order.", "The values with spin–orbit coupling rest on a further run, with no atom moved and the spins started along c. All the others leave it out. A small change in an actinide's spin doesn't show that the coupling matters little.", "A partly filled 5f shell has several states in r²SCAN, and a calculation can end in one that is up to 0.1 eV per atom above the lowest, with another gap and another ranking of the magnetic orders.", "The moments on uranium are the spins alone, without the orbital moment, which opposes the spin and is usually as large or larger. The real moments on uranium, and their order, may be quite different, or they may vanish.", "r²SCAN puts the filled 5f levels of uranium too high and the empty ones too low, which can close a gap.", "r²SCAN+rVV10 can give a metal moments that are too large, or that the real one lacks, and can choose the wrong order."], "caution": "Some of these results are doubtful; see the notes after them.", "structure": {"cell": {"a": 8.1, "c": 22.871}, "sites": [["Rb", "3a", 0, 0, 0], ["Rb", "9e", 0.5, 0, 0], ["Sc", "3b", 0, 0, 0.5], ["U", "9d", 0.5, 0, 0.5], ["S", "6c", 0, 0, 0.2336], ["S", "18h", 0.1596, 0.8404, 0.5642]], "relaxed_in": "r²SCAN+rVV10", "starting_structure": "a calculated one from the Alexandria database"}, "values": {"magnetic_order": "antiferromagnetic", "kind_of_order_is_decided_in_this_method": false, "net_moment_μB_per_formula_unit": 0.0, "site_moments_μB": {"Sc": [0.13, -0.13], "U": [2.45, -2.45], "S1": [0.03, -0.03]}, "with_spin_orbit": {"sizes_of_spin_moments_μB": {"U": 2.31}}, "without_it_on_the_same_k_points": {"sizes_of_spin_moments_μB": {"U": 2.46}}, "list_of_orders": [{"order": "the ground state's order (spins opposed in none of the U–U pairs at 4.06 Å and all at 7.98 Å)", "energy_meV_per_magnetic_atom": -1.8}, {"order": "parallel spins", "energy_meV_per_magnetic_atom": 0}, {"order": "spins opposed in 1/3 of the U–U pairs at 4.06 Å and 2/3 at 7.98 Å", "energy_meV_per_magnetic_atom": 22}, {"order": "spins opposed in 1/3 of the U–U pairs at 4.06 Å and 5/6 at 7.98 Å", "energy_meV_per_magnetic_atom": 26}]}, "ground_state": {"method": "r²SCAN+rVV10", "program": "dft", "energy_above_hull_meV_per_atom": 11}, "notes_on_the_results": {"notes": ["By their coarse meshes of k-points, the list's energies can be several meV off.", "The magnetic order is undecided, since the lowest states are too close to rank with confidence. One of them has a net moment of 9.0 μB per formula unit, and the values are for another. Spins are parallel out to 7.02 Å, and opposed in all of the U–U pairs at 7.97 Å and in none at 8.10 Å. The spins form alternating (001) layers, 7.6 Å apart.", "This is the lowest state found from seven collinear starts. The list's distances and energies, per U, are from rougher runs with fewer k-points, on the structure relaxed from parallel spins. With the two compared states relaxed and with the full k-points, this state lies 0.7 meV per U below parallel spins. The list leaves out further states, from +31 up.", "The ground state's bands, in r²SCAN+rVV10, touch or overlap only slightly, and that functional can close a real gap."]}}